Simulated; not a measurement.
{"formula": "BiRuO5", "space_group": "P1", "property": "refractive index and optical absorption", "method": {"name": "r²SCAN+rVV10 by independent particles, moved to HSE06's gap, without excitons, local fields, phonons or spin–orbit coupling", "program": "dft", "known_error": "We have no test on magnets, and in our tests on 54 other crystals with direct gaps over 1.2 eV, it missed the refractive index measured below the gap by 3% on average."}, "notes": ["Spin–orbit coupling, which is left out, may change the gap and this spectrum.", "The onsets share the error of HSE06's gap. In our one test on a magnet of a 4d or 5d metal HSE06's gap was about 2 eV wider than the measured one, and in 44 magnetic insulators of 3d metals it missed by 0.7 eV on average.", "The remaining notes are on the crystal's structure and ground state.", "The ground state's two gaps alone don't show whether spin–orbit coupling has inverted the bands.", "Without a U, the gap in r²SCAN+rVV10 of a compound with moments on an open d shell can be several times too narrow.", "The magnetic orders were compared without spin–orbit coupling, which is strong on Ru, and can change which is lowest.", "r²SCAN+rVV10 can choose the wrong magnetic order, or give one to a crystal that really has none."], "caution": "Some of these results are doubtful; see the notes after them.", "values": {"refractive_index_at_long_wavelengths": 3.15, "electronic_permittivity": 10.7, "refractive_index_at_589_nm": 3.02, "refractive_index_at_589_nm_by_polarisation": {"at 26° from a": 2.79, "at 31° from c": 2.58, "at 10° from b": 3.54}, "birefringence_at_long_wavelengths": 1.921, "birefringence_at_589_nm": 0.957, "abbe_number": null, "onset_of_direct_absorption_at_1_per_μm_eV": 1.28, "onset_above_band_gap_eV": 0.15, "onset_of_direct_absorption_at_10_per_μm_eV": 1.28, "direct_absorption_at_589_nm_per_μm": 24, "efficiency_of_an_ideal_solar_cell_0.5_μm_thick_by_direct_absorption_percent": 27.9}, "structure": {"cell": {"a": 5.632, "b": 5.713, "c": 8.092, "alpha": 111.01, "beta": 90.32, "gamma": 113}, "sites": [["Bi", "1a", 0, 0, 0], ["Bi", "1a", 0.4127, 0.7757, 0.6358], ["Ru", "1a", 0.4056, 0.6367, 0.0677], ["Ru", "1a", 0.7871, 0.3442, 0.5823], ["O", "1a", 0.0793, 0.3418, 0.5019], ["O", "1a", 0.0512, 0.743, 0.7529], ["O", "1a", 0.2399, 0.3286, 0.8787], ["O", "1a", 0.259, 0.4753, 0.215], ["O", "1a", 0.2801, 0.8886, 0.1281], ["O", "1a", 0.5765, 0.0014, 0.4353], ["O", "1a", 0.6277, 0.5061, 0.5052], ["O", "1a", 0.5832, 0.8164, 0.8846], ["O", "1a", 0.7112, 0.2635, 0.7703], ["O", "1a", 0.7385, 0.7283, 0.1396]], "relaxed_in": "r²SCAN+rVV10", "starting_structure": "a calculated one from the Alexandria database"}, "ground_state": {"method": "r²SCAN+rVV10", "program": "dft", "energy_above_hull_meV_per_atom": 159, "magnetic_order": "antiferromagnetic"}, "notes_on_the_results": {"notes": ["Every transition is moved up by 0.82 eV, which makes the least direct gap 1.28 eV, as in HSE06. The band gap in HSE06 is 1.13 eV, and without phonons nothing is absorbed between the two.", "The transition across r²SCAN+rVV10's least direct gap is weak: its Kane energy 2|p|²/m is 0.11 eV, as a mean over polarisations. The first transition at that point whose mean Kane energy is 1 eV or more lies 0.83 eV higher. But absorption is strong just above that gap, so the transition across the least direct gap doesn't describe the edge.", "The polarisations' onsets lie close together: their spread, from where one reaches 1 per μm to where all do, is 0.01 eV.", "Up to 8 eV, the mean ε₂, smoothed, has peaks of 18 at 1.5 eV, 9.2 at 2.2 eV, 4.3 at 3.5 eV and 5.9 at 6.0 eV.", "Light of 589 nm lies above the direct gap, so the index there is the real part of a complex one, which we haven't tested and which can change fast with the wavelength. The mean index rises by 0.1429 from 656 to 486 nm, for an Abbe number of 14.2, which doesn't count, since the crystal absorbs at or near those wavelengths.", "The mean indices, the absorption, its onsets and the efficiency are from n and k averaged over the three principal polarisations, whose permittivities are the eigenvalues of the complex tensor. The electronic permittivity is the mean of those eigenvalues in the static limit, and so needn't be the mean index squared. At 589 nm the three polarisations have indices of 2.55, 2.61 and 3.89, and coefficients 4πk/λ of 6.2, 5.7 and 59 per μm. The principal polarisations aren't all linear here, so their indices differ from those of linear ones, which give the birefringence. Where the polarisations differ much, a real film or powder can be far from their mean, depending on its grains' size and orientation.", "Sunlight (AM1.5G) offers 43.3 mA/cm² above the band gap of 1.13 eV, of which a film 500 nm thick on a mirror, with no reflection at its front, absorbs 36.3 by direct transitions. With only the radiative loss of a perfect absorber with that gap, a film's efficiency would be 27.9%. That is as uncertain as the absorption near the edge.", "The shift exceeds the gap that it corrects, so the strength of the absorption near the edge is uncertain. Where that absorption is strong, the index is uncertain too, even at long wavelengths. In a magnet one shift for all transitions is crude, and those within an ion's own shell, which colour many such crystals, are missing. Local fields would lower the index and the absorption most for light polarised perpendicular to its layers. In our tests on four layered semiconductors, that index less the one within the layers was 0.2 to 0.6 too high, so a large birefringence may be half the real one, and a small one many times too small or of the wrong sign. With Bi, spin–orbit coupling could lower the edge by as much as 1.2 eV. If p, d or f levels of Bi form a band edge, spin–orbit coupling mixes them, which can brighten a weak or forbidden transition, though not one that parity forbids.", "HSE06 can hold up moments and open a false gap in a compound of a 4d or 5d metal that is really a metal, as many ruthenates and molybdates are.", "The remaining notes are on the crystal's structure and ground state.", "The crystal's relaxation moved far from the starting structure."]}, "run_times": {"this_property": ["HSE06 single point with band energies (28 atoms, 24 k-points, bands at 9 k-points, spin-polarised): 2.3 min on 32 vCPUs (AMD EPYC).", "r²SCAN+rVV10 single point with independent-particle optics, 2 runs (28 atoms, 84 k-points, spin-polarised): 3.0 min (1 k-point for the optics, 53 empty bands) and 51 min (111 empty bands) on 16 vCPUs (AMD EPYC).", "Together these used 16 vCPU-hours."]}}